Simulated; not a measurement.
{"formula": "Na4HgI4", "space_group": "I4/m", "property": "Bader charges", "method": {"name": "r²SCAN+rVV10, with Bader's analysis of the density", "program": "our DFT code", "known_error": "In our tests on over 100 crystals, our DFT code's and VASP's mean charges of an element differed by 0.01 e in the median, and by about 0.3 e at most, in perchlorates, where our DFT code's match a calculation with all the electrons."}, "notes": ["A Bader charge is not an oxidation state: in a salt it's usually smaller, and in an alloy it also counts how the atoms share the space.", "Our own script averages the atoms' charges, and gives any maximum of the density on a bond between two like atoms of a non-metal or metalloid to those atoms.", "The values leave out spin–orbit coupling.", "The remaining notes are on the crystal's structure and ground state.", "The gap in r²SCAN+rVV10 is typically 20 to 30% too narrow, by our tests.", "With spin–orbit coupling a gap in r²SCAN+rVV10 is usually too narrow, so it needn't be nearer the real one than the gap without."], "caution": "The crystal's structure or ground state is in some doubt; see the notes after the results.", "structure": {"cell": {"a": 10.168, "c": 6.258}, "sites": [["Na", "8h", 0.1064, 0.3238, 0], ["Hg", "2a", 0, 0, 0], ["I", "8h", 0.198, 0.6137, 0]], "relaxed_in": "r²SCAN+rVV10", "starting_structure": "a calculated one from the Alexandria database"}, "values": {"mean_charges_e": {"Na": 0.86, "Hg": -0.06, "I": -0.85}, "mean_basin_volumes_Å3": {"Na": 10.2, "Hg": 50.8, "I": 57.1}}, "ground_state": {"method": "r²SCAN+rVV10", "program": "our DFT code", "energy_above_hull_meV_per_atom": 104, "magnetic_order": "none"}, "notes_on_the_results": {"notes": ["The remaining notes are on the crystal's structure and ground state.", "The crystal's relaxation moved far from the starting structure."]}, "run_times": {"this_property": ["Our DFT code, r²SCAN+rVV10 single point with Bader charges (9 atoms, 160 k-points): 45 s on 4 vCPUs (Intel Xeon)."]}}